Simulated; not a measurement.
{"formula": "La2MnFe2", "space_group": "C2/m", "property": "magnetic moments under pressure", "method": {"name": "r²SCAN, from cells of slightly less and more volume with the shape and atoms relaxed, at 0 K", "program": "dft", "known_error": "In our tests of r²SCAN on three strongly magnetic metals, the net moment's fall with pressure was within 12% of the measured one in two of them, but three times too small in YFe₂, and in 29 crystals whose d ln m/d ln V was 1 or more, another meta-GGA found no magnetic order in half, and typically differed by a factor of two in the rest."}, "notes": ["The remaining notes are on the crystal's structure and ground state.", "r²SCAN puts the magnetic metals Cr, Fe and Co too low in energy beside many of their compounds, so one that has been made can seem unstable, most of all where that element is among its competing phases.", "r²SCAN can give a metal moments that are too large, or that the real one lacks, and can choose the wrong order."], "caution": "The crystal's structure or ground state is in some doubt; see the notes after the results.", "values": {"log_moment_slope_with_log_volume": 0.53, "hydrostatic_bulk_modulus_GPa": 48.6}, "structure": {"cell": {"a": 10.197, "b": 4.638, "c": 5.279, "beta": 116.21}, "sites": [["La", "4i", 0.1973, 0, 0.6947], ["Mn", "2a", 0, 0, 0], ["Fe", "4i", 0.4964, 0, 0.2281]], "relaxed_in": "r²SCAN", "starting_structure": "a guess, made by putting other elements into a known structure and scaling its cell"}, "ground_state": {"method": "r²SCAN", "program": "dft", "energy_above_hull_meV_per_atom": 211, "magnetic_order": "antiferromagnetic"}, "notes_on_the_results": {"notes": ["With 2% less and more volume (steps of 0.02 in ln V), and the shape and atoms relaxed, in the same magnetic order, the pressure changes by +1.01 and −0.93 GPa, which is a bulk modulus of 48.6 GPa. Each 1% of volume changes a by 0.52%, b by 0.23% and c by 0.35%, and the angles too.", "The integral of the spin density's size, which is 2.17 μB per atom, changes by −1.07% when squeezed and by +1.04% when stretched, so d ln m/d ln V is 0.53.", "The remaining notes are on the crystal's structure and ground state.", "The crystal's relaxation began in space group Immm with 5 atoms in the primitive cell, and didn't keep that symmetry.", "Against the structure on which the magnetic orders were first compared, the lowest one's relaxation strains the crystal by up to 4.8% and shifts atoms by up to 0.05 Å."]}, "run_times": {"this_property": ["r²SCAN relaxation in a fixed cell, 7 runs (10 atoms, 450 k-points, spin-polarised): from 26 s (1 step) to 58 s (4 steps) on 16 vCPUs (AMD EPYC), summing to 5.2 min."]}}